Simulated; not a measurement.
{"formula": "LaAlWO6", "space_group": "P312", "property": "lattice thermal conductivity", "of": {"temperature_K": 300}, "method": {"name": "harmonic phonons by finite displacements in r²SCAN", "program": "Our DFT code for the forces and phonopy 4.13 for the interpolation, with our own scripts for the force constants and sums", "known_error": "In our tests of r²SCAN, 11 of 136 crystals with a measured structure had an imaginary mode, and in 7 crystals whose lowest mode was at 20i to 73i cm⁻¹, VASP's lay within 9 cm⁻¹ of it."}, "notes": ["The values leave out spin–orbit coupling.", "The remaining notes are on the crystal's structure and ground state.", "In a wide-gap oxide of Ti, V, Nb, Ta, Mo or W, the gap in r²SCAN is typically 0 to 15% below the measured edge of absorption, by our tests."], "caution": "Some of these results are doubtful; see the notes after them.", "structure": {"cell": {"a": 5.065, "c": 5.185}, "sites": [["La", "1a", 0, 0, 0], ["Al", "1d", "1/3", "2/3", 0.5], ["W", "1f", "2/3", "1/3", 0.5], ["O", "6l", 0.002, 0.3804, 0.7057]], "relaxed_in": "r²SCAN", "starting_structure": "a calculated one from the Alexandria database"}, "values": {"conductivity_W_per_m_K": null}, "ground_state": {"method": "r²SCAN", "program": "our DFT code", "energy_above_hull_meV_per_atom": 41, "magnetic_order": "none"}, "notes_on_the_results": {"notes": ["No conductivity was calculated, since the Boltzmann equation needs every phonon to be real.", "There are imaginary modes at 1 of the 4 wavevectors that were calculated. The lowest calculated mode is 26i cm⁻¹ at L. It has 58% of its kinetic energy on La, 24% on W and 15% on O, and moves the atoms mostly perpendicular to c. La moves furthest. So the crystal would distort at 0 K, unless zero-point motion prevents it. Heat can make such a structure stable, which harmonic phonons can't show."]}, "run_times": {"this_property": ["Our DFT code, r²SCAN single point, 47 runs: from 9 s (9 atoms, 96 k-points) to 23 s (18 atoms, 48 k-points) on 4 vCPUs (AMD EPYC), summing to 14 min.", "Our DFT code, r²SCAN DFPT permittivity and Born charges with their ground state (9 atoms, 96 k-points, further k-points of its own for the field's response): 15 s on 4 vCPUs (AMD EPYC).", "phonopy, phonon spectrum and thermal properties from given force constants (9 atoms): 3 s on 4 vCPUs (AMD EPYC).", "phonopy, phonon density of states from given force constants (9 atoms): 3 s on 4 vCPUs (AMD EPYC).", "Together these used 56 vCPU-minutes."]}}